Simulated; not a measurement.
{"formula": "La2ScInO6", "space_group": "P2_1/c", "property": "Bader charges", "method": {"name": "r²SCAN, with Bader's analysis of the density", "program": "our DFT code", "known_error": "In our tests on over 100 crystals, our DFT code's and VASP's mean charges of an element differed by 0.01 e in the median, and by about 0.3 e at most, in perchlorates, where our DFT code's match a calculation with all the electrons."}, "notes": ["A Bader charge is not an oxidation state: in a salt it's usually smaller, and in an alloy it also counts how the atoms share the space.", "Our own script averages the atoms' charges, and gives any maximum of the density on a bond between two like atoms of a non-metal or metalloid to those atoms.", "The remaining notes are on the crystal's structure and ground state.", "The gap in r²SCAN is typically 20 to 30% too narrow, by our tests."], "structure": {"cell": {"a": 5.706, "b": 5.872, "c": 9.969, "beta": 124.92}, "sites": [["La", "4e", 0.2638, 0.0488, 0.7507], ["Sc", "2a", 0, 0, 0], ["In", "2d", 0.5, 0, 0.5], ["O", "4e", 0.1403, 0.0385, 0.2457], ["O", "4e", 0.2536, 0.7056, 0.0574], ["O", "4e", 0.3504, 0.1971, 0.0545]], "relaxed_in": "r²SCAN", "starting_structure": "a calculated one from the Alexandria database"}, "values": {"mean_charges_e": {"La": 2.14, "Sc": 2.08, "In": 1.93, "O": -1.38}, "mean_basin_volumes_Å3": {"La": 18.2, "Sc": 8.2, "In": 11.2, "O": 13.5}}, "ground_state": {"method": "r²SCAN", "program": "our DFT code", "energy_above_hull_meV_per_atom": 0, "magnetic_order": "none"}, "run_times": {"this_property": ["Our DFT code, r²SCAN single point with Bader charges (20 atoms, 150 k-points): 15 s on 16 vCPUs (AMD EPYC)."]}}